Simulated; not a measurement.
{"formula": "BaAg2", "space_group": "P6/mmm", "property": "phonon-limited electrical resistivity", "method": {"name": "Harmonic phonons and their coupling to the electrons by linear response in r²SCAN, without spin–orbit coupling, and then the Boltzmann equation, whose result our own script scales to the converged plasma energy", "program": "dft", "known_error": "In our tests it gave 0.35 to 1.6 times the measured resistivities of 37 compounds, and typically 0.85 times."}, "notes": ["The mesh of phonons stands for a supercell 13 Å wide. The electrons' smearing of 0.4 eV, with which the phonons were calculated, can hide a weak charge-density wave. For the sums over the Fermi surface, the phonons and their coupling were interpolated onto a much denser mesh.", "The resistivity that is given without an axis is the inverse of the conductivity's mean over directions, the mean free path is a mean too, and the plasma energy a root mean square.", "In our tests on 20 superconductors, λ in r²SCAN was typically 1.5 times the value inferred from experiment."], "caution": "Some of these results are doubtful; see the notes after them.", "values": {"resistivity_300K_microohm_cm": 14, "resistivity_by_axis_300K_microohm_cm": {"a": 12, "c": 22}, "resistivity_rise_300K_percent_per_K": 0.34, "resistivity_77K_microohm_cm": 3.2, "resistivity_of_8nm_wire_along_best_of_three_axes_300K_microohm_cm": 29, "current_weighted_mean_free_path_300K_nm": 17, "drude_lifetime_300K_fs": 21, "electronic_thermal_conductivity_by_wiedemann_franz_300K_W_per_m_K": 52, "plasma_energy_eV": 4.1, "plasma_energy_by_axis_eV": {"a": 4.4, "c": 3.3}, "root_mean_square_fermi_speed_1e6_m_per_s": 0.75, "states_of_both_spins_at_fermi_level_per_eV_per_atom": 0.34, "electron_phonon_coupling_lambda": 0.21, "transport_electron_phonon_coupling": 0.2, "phonon_energy_below_which_half_of_the_transport_coupling_lies_meV": 7.7, "phonon_energy_below_which_half_of_the_resistivity_at_77K_lies_meV": 7.4}, "structure": {"cell": {"a": 4.859, "c": 4.363}, "sites": [["Ba", "1a", 0, 0, 0], ["Ag", "2d", "1/3", "2/3", 0.5]], "relaxed_in": "r²SCAN", "starting_structure": "a measured one from the Crystallography Open Database"}, "ground_state": {"method": "r²SCAN", "program": "dft", "energy_above_hull_meV_per_atom": 0, "magnetic_order": "none"}, "notes_on_the_results": {"notes": ["In μΩ cm, the resistivity is 1207 times the transport coupling, λ_tr, over the square of the plasma energy in eV, times 0.99 for how fully 300 K excites the phonons, and times 0.98 for the rest: the current favours the states that scatter least, and the bands change within kT of the Fermi level. The rise with temperature and the value at 77 K are by Ziman's formula, which at 77 K lay 10 to 80% above the full Boltzmann equation in our tests.", "The wire is a square one along a, the best of three directions at right angles, whose walls scatter every electron diffusely. Wires in other directions may differ: in our two tests on cubic metals, they gave up to 7% more in NiAl, and about twice as much in ReO₃.", "The mean free path isn't scaled to the converged plasma energy, and its convergence with the mesh for the Fermi surface wasn't checked. With an eighth of the points on the mesh for the Fermi surface, the resistivity comes out 2% higher, and changes by up to 2% along single directions, and the wire's differs by 1%. The full mesh's density of states is within 3% of the converged one. The phonons' own mesh wasn't refined. The phonons were calculated directly at none of the wavevectors that would double the primitive cell, so an instability there could be missed.", "The remaining notes are on the crystal's structure and ground state.", "The crystal's relaxation moved far from the starting structure.", "Its volume ends 6% larger than in the measured structure from which it began, which is beyond the usual error.", "The crystal's relaxation began in space group Imma with 6 atoms in the primitive cell, and ended within 0.03 Å of the higher symmetry of space group P6/mmm."]}, "run_times": {"this_property": ["r²SCAN single point (3 atoms, 150 k-points): 5 s on 4 vCPUs (AMD EPYC).", "r²SCAN relaxation (3 atoms, 576 k-points, 5 steps): 13 s on 4 vCPUs (AMD EPYC).", "r²SCAN relaxation (3 atoms, 2,940 k-points, 5 steps): 10 s on 16 vCPUs (AMD EPYC).", "r²SCAN DFPT electron–phonon coupling with its ground state, Boltzmann resistivity and Eliashberg equations (3 atoms, 9×9×9 k-mesh, 3×3×3 q-mesh, 22×22×22 fine k- and q-mesh): 2.7 min on 16 vCPUs (AMD EPYC).", "Together these used 48 vCPU-minutes."]}}